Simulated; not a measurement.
{"material": "amorphous LaNbO₄ on GaN", "family": "amorphous insulators on GaN and silicon carbide", "design": {"channel": "GaN", "host": "Nb", "guest": "La", "share": 0.5, "nitrogen": 0}, "what": "band alignment of amorphous LaNbO₄ on GaN(0001)", "method": "The line-up is the mean of 10 stacks in r²SCAN, and the insulator's edges are the median of 6 vibrating cells in dielectric-dependent PBE0. All were quenched with the learned potential PET-MAD. The channel's edges are HSE06's, with spin–orbit coupling. The code is our DFT code, but for the channel's lattice and spin–orbit shift and the permittivity, which are VASP's. The interfaces are abrupt, with no interlayer. A stack has a gap if r²SCAN gives it over 0.3 eV at its one k-point. The others are averaged in, and the barriers are unsound if they are the majority. VASP is version 6.6.1, in our patched build r9 for the channel, and our patched build r10 for the permittivity. Stacks and cells of the glass are tested by their structures, with limits of our own, and those that fail are left out of the means. A stack fails if no chain of bonds leads through its insulator, if it holds a molecule of N₂, or if it partly crystallised. A cell of the glass fails for either of the last two reasons, and also counts as partly crystallised if neighbouring cations' bond-order vectors q₆ overlap by over 0.5 on average. One with a bond between two anions is also run in r²SCAN on 2×2×2 k-points, and fails unless it has a gap of at least 0.5 eV there. Any that fail several tests are counted under only one. The method's own check against measurements was made without these tests. In 1 of the 6 cells of the glass that count, the relaxation stopped with a force of over 0.1 eV/Å left. The largest is 0.15 eV/Å. In 4 of the 6 cells of the glass that count, the conduction edge passes over a different number of empty levels in the snapshot than at rest, so its shift with the vibrations is partly a change of level. PET-MAD gives forces in two ways, as the gradient of its energy and by a quicker direct prediction, which needn't agree with it. The glass alone was quenched with the gradient. The stacks, and the glasses in the method's own check against measurements, were quenched with the direct forces. On average, the middles of the stacks' films are 83% as dense as the glass. The optical permittivity is from r²SCAN in VASP.", "check_against_measurements": {"summary": "Barriers for holes were compared with 18 photoemission values from three groups, mostly of simple oxides on GaN. A change of insulator within one group's values was 0.63 eV off, against 1.03 eV for predicting no change, but among the metal oxides alone it was hardly better than predicting no change. Barriers for electrons failed the same check (1.6 eV off, no better than no change), and oxynitrides, the interface's own dipole and the other properties are unchecked.", "properties": {"barrier for holes": {"bar": "missed, with an error in a change of 0.63 eV, where 0.5 was allowed and predicting no change gives 1.03", "least_change_taken_as_resolved": "0.65 eV"}}, "failed": {"barrier for electrons": "an error in a change of 1.63 eV, against a bar of 0.50 and 1.60 for predicting no change"}}, "known_limit": "Against 12 measured cases on GaN and SiC, ten of this method's conduction edges were within about 0.8 eV, as often high as low. MgO's was about 3 eV too low, and that of an oxide of Al and Ti 1.5 eV too high. So a change in the barrier for electrons between insulators was no better than predicting none.", "caveats": ["By our own rule, a cell is partly crystallised if its cations' strongest Bragg peak is over half a perfect crystal's. Glassy ones have 0.15 to 0.4 of it, and some lie between.", "The hybrid's gaps of these glasses can miss those of real films by about 2 eV either way. Silica's is 9.9 eV against a measured 8.9 (Afanas'ev and Stesmans, 2000), and MgO's barriers on GaN are 2.3 eV for holes and 0.1 for electrons, against a measured 1.2 and 2.8 (Supardan and colleagues, 2019)."], "against_photoemission": "This very pair wasn't compared. In the check's La₂O₃ on GaN, the barrier for holes is 0.97 eV below one group's measured value. This design may miss by another amount.", "percent_of_stacks_with_a_gap": 100.0, "channel_gap_ev": 3.154, "values": {"electron_barrier_ev": 1.346, "hole_barrier_ev": 0.937, "insulator_gap_ev": 5.438, "density_g_cm3": 5.164, "optical_permittivity": 4.076}, "standard_errors_of_sampling": {"electron_barrier_ev": 0.152, "hole_barrier_ev": 0.106, "insulator_gap_ev": 0.163, "density_g_cm3": 0.035, "optical_permittivity": 0.044}, "tests_of_the_structures": {"stacks": {"calculated": 10, "passed": 10}, "cells_of_the_glass": {"calculated": 6, "passed": 6}}, "definitions": "The barrier for holes is the channel's valence edge less the insulator's, and that for electrons is the insulator's conduction edge less the channel's. By our own rule, the glass's valence edge passes over one filled level for every 20 anions, which in oxides usually puts it 0.2 to 0.7 eV under the highest, and with nitrogen can put it further. Its conduction edge passes over up to as many empty levels that are spread over fewer than ten atoms.", "run_times": ["r²SCAN and HSE06 on the channel's crystal in our DFT code (4 atoms): 11 s on 16 vCPUs (Intel Xeon).", "melt and quench of the insulator on the channel with PET-MAD, 10 runs (279 atoms): 1,415 to 2,935 s each on 16 vCPUs (AMD EPYC).", "r²SCAN relaxation of the stack in our DFT code, 10 runs (369 atoms): 418 to 813 s each on 16 vCPUs (AMD EPYC).", "melt, quench and vibrations of the glass with PET-MAD, on its energy's gradient, 6 runs (96 atoms): 1,839 to 2,223 s each on 4 vCPUs (Intel Xeon).", "r²SCAN relaxation of the glass in our DFT code, 6 runs (96 atoms): 202 to 1,079 s each on 16 vCPUs (AMD EPYC, Intel Xeon).", "levels of the glass in our DFT code, once with HSE06 and twice with dielectric-dependent PBE0, 6 runs (96 atoms): 278 to 300 s each on 16 vCPUs (AMD EPYC)."]}